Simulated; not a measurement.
{"formula": "LaFeO3", "space_group": "R-3c", "property": "lattice thermal conductivity", "of": {"temperature_K": 300}, "method": {"name": "harmonic phonons by finite displacements in r²SCAN+U", "program": "Our DFT code for the forces and phonopy 4.13 for the interpolation, with our own scripts for the force constants and sums", "known_error": "In our tests of r²SCAN, 11 of 136 crystals with a measured structure had an imaginary mode, and in 7 crystals whose lowest mode was at 20i to 73i cm⁻¹, VASP's lay within 9 cm⁻¹ of it."}, "notes": ["The remaining notes are on the crystal's structure and ground state.", "A real form can lie above another if it is made at high pressure or temperature. DFT can also misrank two forms, as r²SCAN puts rutile above anatase, and hcp Co above bcc.", "In our tests on oxides, the gap in r²SCAN with a U missed measured ones by 0.5 eV on average, and was about as often too wide as too narrow.", "r²SCAN+U can choose the wrong magnetic order, or give one to a crystal that really has none."], "caution": "Some of these results are doubtful; see the notes after them.", "structure": {"cell": {"a": 5.596, "c": 13.454}, "sites": [["La", "6a", 0, 0, 0.25], ["Fe", "6b", 0, 0, 0], ["O", "18e", 0.4301, 0, 0.25]], "relaxed_in": "r²SCAN+U (U = 2.5 eV on Fe)", "starting_structure": "a measured one from the Crystallography Open Database"}, "values": {"conductivity_W_per_m_K": null}, "ground_state": {"method": "r²SCAN+U", "program": "our DFT code", "energy_above_hull_meV_per_atom": 6, "magnetic_order": "antiferromagnetic"}, "notes_on_the_results": {"notes": ["No conductivity was calculated, since the Boltzmann equation needs every phonon to be real.", "There are imaginary modes at 1 of the 4 wavevectors that were calculated. The lowest calculated mode is 22i cm⁻¹ at Γ. It has 80% of its kinetic energy on O and 20% on La. O moves furthest. So the crystal would probably distort at 0 K, unless zero-point motion prevents it. Heat can make such a structure stable, which harmonic phonons can't show.", "The remaining notes are on the crystal's structure and ground state.", "The crystal lies 6 meV per atom above another structure of this formula, a measured one (COD 1561805) in space group Pnma."]}, "run_times": {"this_property": ["Our DFT code, r²SCAN+U single point, 9 runs (10 atoms, 128 k-points, spin-polarised): 15 to 45 s each on 4 vCPUs (AMD EPYC), summing to 6.0 min.", "Our DFT code, r²SCAN+U single point, 21 runs (20 atoms, 64 k-points, spin-polarised): 20 to 35 s each on 16 vCPUs (AMD EPYC), summing to 9.2 min.", "Our DFT code, PBEsol+U single point, 2 runs (10 atoms, spin-polarised): 9 s (4×4×4 k-mesh) and 14 s (7×7×7 k-mesh) on 4 vCPUs (AMD EPYC).", "Our DFT code, PBEsol+U relaxation (10 atoms, 4×4×4 k-mesh, spin-polarised, 5 steps): 16 s on 4 vCPUs (AMD EPYC).", "Our DFT code, PBEsol+U single point with band energies (10 atoms, 7×7×7 k-mesh, bands at 89 k-points, spin-polarised): 10 s on 16 vCPUs (AMD EPYC).", "Our DFT code, PBEsol+U single point with band energies (10 atoms, 7×7×7 k-mesh, bands at 48 k-points, spin-polarised): 17 s on 4 vCPUs (AMD EPYC).", "Our DFT code, PBEsol+U DFPT permittivity and Born charges with their ground state (10 atoms, 5×5×5 k-mesh, 6×6×6 k-mesh for the field's response in a reduced basis, 10×10×10 k-mesh for the sum of the electric susceptibility, spin-polarised): 99 s on 16 vCPUs (AMD EPYC).", "phonopy, phonon spectrum and thermal properties from given force constants (10 atoms): 4 s on 4 vCPUs (AMD EPYC).", "phonopy, phonon density of states from given force constants (10 atoms): 3 s on 4 vCPUs (AMD EPYC).", "Together these used 3.4 vCPU-hours."]}}